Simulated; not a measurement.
{"formula": "Sr3Sc2MoO9", "space_group": "C2/m", "property": "refractive index and optical absorption", "method": {"name": "r²SCAN by independent particles, moved to HSE06's gap, without excitons, local fields, phonons or spin–orbit coupling", "program": "dft", "known_error": "In our tests on 54 crystals with direct gaps over 1.2 eV, it missed the refractive index measured below the gap by 3% on average, while Abbe numbers were about a quarter too high, and absorption near the edge was often only half the measured."}, "notes": ["The onsets share the error of HSE06's gap. In our tests on 25 oxides of early transition metals to which it gave 2 to 4 eV, HSE06 missed the measured gap, mostly an edge of absorption, by 0.4 eV on average, and was usually too wide.", "Coordinates of k are in the reciprocal axes of the conventional cell.", "The remaining notes are on the crystal's structure and ground state.", "The gap in r²SCAN is typically 20 to 30% too narrow, by our tests."], "values": {"refractive_index_at_long_wavelengths": 2.16, "electronic_permittivity": 4.66, "refractive_index_at_589_nm": 2.26, "refractive_index_at_589_nm_by_polarisation": {"at 27° from c": 2.25, "along b": 2.26, "at 46° from a": 2.26}, "birefringence_at_long_wavelengths": 0.006, "birefringence_at_589_nm": 0.013, "abbe_number": 14, "onset_of_direct_absorption_at_1_per_μm_eV": 3.23, "onset_above_band_gap_eV": 0.07, "onset_of_direct_absorption_at_10_per_μm_eV": 3.58, "direct_absorption_at_589_nm_per_μm": 0, "efficiency_of_an_ideal_solar_cell_0.5_μm_thick_by_direct_absorption_percent": 2.7}, "structure": {"cell": {"a": 17.886, "b": 8.141, "c": 5.652, "beta": 108.36}, "sites": [["Sr", "4g", 0, 0.2378, 0], ["Sr", "8j", 0.1607, 0.243, 0.6675], ["Sc", "2c", 0, 0, 0.5], ["Sc", "2d", 0, 0.5, 0.5], ["Sc", "4i", 0.1664, 0, 0.1705], ["Mo", "4i", 0.3331, 0, 0.829], ["O", "4h", 0, 0.2542, 0.5], ["O", "4i", 0.0721, 0, 0.8703], ["O", "4i", 0.1033, 0, 0.4004], ["O", "4i", 0.2409, 0, 0.9312], ["O", "4i", 0.2743, 0, 0.484], ["O", "4i", 0.3978, 0, 0.1746], ["O", "4i", 0.4278, 0, 0.7395], ["O", "8j", 0.1705, 0.2631, 0.1709]], "relaxed_in": "r²SCAN", "starting_structure": "a guess, made by putting other elements into another crystal's structure, and relaxing or resizing it with learned potentials"}, "ground_state": {"method": "r²SCAN", "program": "dft", "energy_above_hull_meV_per_atom": 0, "magnetic_order": "none"}, "notes_on_the_results": {"notes": ["Every transition is moved up by 0.93 eV, which makes the least direct gap 3.16 eV, as in HSE06. That is also its band gap, to within 0.02 eV.", "The transition across r²SCAN's least direct gap, at the zone-boundary point k = (1, 0, 0), is forbidden or nearly so: its Kane energy 2|p|²/m is under 0.01 eV. The first transition at that point whose mean Kane energy is 1 eV or more lies 0.91 eV higher.", "Some polarisation reaches 1 per μm at 3.20 eV, and at 3.29 eV all of them do, a spread of 0.09 eV. The first polarisation lies perpendicular to the bc plane and the last along b, 90° apart.", "Up to 10 eV, the mean ε₂, smoothed, has a peak of 5.4 at 4.8 eV.", "Sunlight (AM1.5G) offers 1.2 mA/cm² above the band gap of 3.15 eV, of which a film 500 nm thick on a mirror, with no reflection at its front, absorbs 1.0. With only the radiative loss of a perfect absorber with that gap, a film's efficiency would be 2.7%."]}, "run_times": {"this_property": ["HSE06 single point with band energies (30 atoms, 30 k-points, bands at 8 k-points): 59 s on 16 vCPUs (AMD EPYC).", "r²SCAN single point with independent-particle optics, 2 runs (30 atoms, 48 k-points): 21 s (1 k-point for the optics, 102 empty bands) and 13 min (146 empty bands) on 16 vCPUs (AMD EPYC).", "Together these used 3.8 vCPU-hours."]}}